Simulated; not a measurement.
{"formula": "Sr5W2N7", "space_group": "P-1", "property": "electric field gradients and quadrupole couplings", "method": {"name": "r²SCAN", "program": "dft", "known_error": "In our tests on 74 crystals, 83 quadrupole couplings of various elements lay typically 10% from the measured ones, and within 25% four times in five, though small ones can be far off."}, "notes": ["The gradients are for atoms at rest. Vzz is the tensor's principal value of largest size. A coupling is the size of eQVzz/h, for the isotope's tabulated quadrupole moment Q (Stone, IAEA, INDC(NDS)-0833, 2021). A site's number counts its element's sites in the structure's order.", "Spin–orbit coupling is left out, which can move the gradients at and beside W. In our tests it moved some heavy elements' by next to nothing, and Bi's in Bi₂Se₃ by over half.", "We haven't compared a gradient at W1 and W2 with measurement, so the known error doesn't cover it.", "The remaining notes are on the crystal's structure and ground state.", "The gap in r²SCAN is typically 20 to 30% too narrow, by our tests."], "caution": "Some of these results are doubtful; see the notes after them.", "values": {"sites": {"Sr1": {"Vzz_1e21_V_per_m2": 9.39, "asymmetry": 0.62, "isotope": "87Sr", "quadrupole_coupling_size_MHz": 69.3, "highest_NQR_line_MHz": 11.2}, "Sr2": {"Vzz_1e21_V_per_m2": 2.63, "asymmetry": 0.74, "isotope": "87Sr", "quadrupole_coupling_size_MHz": 19.4, "highest_NQR_line_MHz": 3.09}, "Sr3": {"Vzz_1e21_V_per_m2": 3.76, "asymmetry": 0.74, "isotope": "87Sr", "quadrupole_coupling_size_MHz": 27.7, "highest_NQR_line_MHz": 4.41}, "Sr4": {"Vzz_1e21_V_per_m2": -6.49, "asymmetry": 0.86, "isotope": "87Sr", "quadrupole_coupling_size_MHz": 47.9, "highest_NQR_line_MHz": 7.48}, "Sr5": {"Vzz_1e21_V_per_m2": -7.47, "asymmetry": 0.64, "isotope": "87Sr", "quadrupole_coupling_size_MHz": 55.1, "highest_NQR_line_MHz": 8.87}, "W1": {"Vzz_1e21_V_per_m2": -25.6, "asymmetry": 0.68}, "W2": {"Vzz_1e21_V_per_m2": 6.29, "asymmetry": 0.43}, "N1": {"Vzz_1e21_V_per_m2": -2.19, "asymmetry": 0.79, "Vzz_axis": "at 41° to its shortest bond (to W)", "isotope": "14N", "quadrupole_coupling_size_MHz": 1.08, "highest_NQR_line_MHz": 1.03}, "N2": {"Vzz_1e21_V_per_m2": 3.64, "asymmetry": 0.77, "Vzz_axis": "at 88° to its shortest bond (to W)", "isotope": "14N", "quadrupole_coupling_size_MHz": 1.8, "highest_NQR_line_MHz": 1.69}, "N3": {"Vzz_1e21_V_per_m2": -1.51, "asymmetry": 0.38, "Vzz_axis": "towards a neighbouring W", "isotope": "14N", "quadrupole_coupling_size_MHz": 0.747, "highest_NQR_line_MHz": 0.632}, "N4": {"Vzz_1e21_V_per_m2": -1.73, "asymmetry": 0.51, "Vzz_axis": "towards a neighbouring W", "isotope": "14N", "quadrupole_coupling_size_MHz": 0.855, "highest_NQR_line_MHz": 0.75}, "N5": {"Vzz_1e21_V_per_m2": -3.65, "asymmetry": 0.9, "Vzz_axis": "towards a neighbouring W", "isotope": "14N", "quadrupole_coupling_size_MHz": 1.8, "highest_NQR_line_MHz": 1.76}, "N6": {"Vzz_1e21_V_per_m2": -2.44, "asymmetry": 0.54, "Vzz_axis": "towards a neighbouring W", "isotope": "14N", "quadrupole_coupling_size_MHz": 1.21, "highest_NQR_line_MHz": 1.07}, "N7": {"Vzz_1e21_V_per_m2": -1.87, "asymmetry": 0.28, "Vzz_axis": "towards a neighbouring W", "isotope": "14N", "quadrupole_coupling_size_MHz": 0.923, "highest_NQR_line_MHz": 0.758}}}, "structure": {"cell": {"a": 6.466, "b": 9.338, "c": 9.346, "alpha": 64.42, "beta": 83.8, "gamma": 89.22}, "sites": [["Sr", "2i", 0.0968, 0.2074, 0.4243], ["Sr", "2i", 0.2041, 0.4153, 0.6487], ["Sr", "2i", 0.239, 0.0125, 0.0539], ["Sr", "2i", 0.345, 0.5926, 0.178], ["Sr", "2i", 0.401, 0.8471, 0.74], ["W", "2i", 0.0794, 0.3533, 0.026], ["W", "2i", 0.3787, 0.7848, 0.416], ["N", "2i", 0.0239, 0.5483, 0.8274], ["N", "2i", 0.088, 0.8115, 0.9601], ["N", "2i", 0.1488, 0.6731, 0.401], ["N", "2i", 0.2688, 0.9478, 0.4618], ["N", "2i", 0.3503, 0.2944, 0.043], ["N", "2i", 0.4542, 0.1337, 0.7806], ["N", "2i", 0.466, 0.3476, 0.4197]], "relaxed_in": "r²SCAN", "starting_structure": "a guess, made by putting other elements into another crystal's structure, and relaxing or resizing it with learned potentials"}, "ground_state": {"method": "r²SCAN", "program": "dft", "energy_above_hull_meV_per_atom": 0, "magnetic_order": "none"}, "notes_on_the_results": {"notes": ["By Löwdin's projections, N2's p orbital along the axis of Vzz holds 1.31 electrons, and the two across it 1.42 each on average; N5's p orbital along the axis of Vzz holds 1.42 electrons, and the two across it 1.36 each on average; N6's p orbital along the axis of Vzz holds 1.40 electrons, and the two across it 1.39 each on average. These counts move charge from anions to cations, so they compare only between sites with like neighbours, and to about 0.03 electron. In our tests an imbalance of under 0.2 electron followed the gradient poorly.", "Where the asymmetry is near 1, Vzz's sign and axis say little."]}, "run_times": {"this_property": ["r²SCAN single point with electric field gradients (28 atoms, 80 k-points): 34 s on 16 vCPUs (AMD EPYC).", "r²SCAN single point (28 atoms, 80 k-points): 26 s on 16 vCPUs (AMD EPYC).", "Together these used 16 vCPU-minutes."]}}